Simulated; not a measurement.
{"material": "amorphous SiO₂/largely crystalline HfO₂ with an oxide layer of 50% Al and 50% Be, at 3.6×10¹⁴ cations/cm²", "family": "thinner and thicker dipole layers between amorphous silica and largely crystalline hafnia", "design": {"dopant": "Be", "codopant": "Al", "share": 50, "cations": 4}, "added_cations_1e14_per_cm2": {"Al": 1.81, "Be": 1.81}, "method": "Learned potentials made this structure. NEP89 quenched the two films, and PET-MAD relaxed them, and then, with every mass set to 25 u, melted the middle of the stack at 5000 K, held it at 3200 K for 4.5 ps, cooled it to 1400 K in 9 ps and then to 100 K, and relaxed it. r²SCAN at 500 eV (PAW, Γ point, dipole correction) then relaxed it for up to 12 steps, towards 0.12 eV/Å. Atoms tagged 0 stayed where the potentials put them, and those tagged 2 moved as one body. The undoped stacks' and crystalline oxides' values were calculated beforehand in the DFT code, with the same PAW files. A threshold shift is the vacuum step of a blank, which is the same stack with a layer of HfO₂, less this stack's. The blank's layer has as many cations as this one. What HSE06 adds to the blank is taken from a blank with eight. No cell was tested for whether bonds still join the silica to the hafnia.", "check_against_measurements": "At this dose the method failed its check. With La, Al and Y, mean shifts from the blank were 0.165 V off, where predicting no shift gives 0.166, though the three came out in the measured order. From the stack with no layer, which wasn't the check's zero, they were 0.05 V off. The measured values were interpolated or scaled from other doses, and the other elements and quantities are unchecked at this one. Measured with Al alone, in other stacks: +40 mV for each 10¹⁴/cm² (Suarez-Segovia et al., IEEE Electron Device Letters), and +0.12 V for 0.56 nm of its oxide (Zheng et al., IEEE Transactions on Electron Devices, 2022). No measured shift was compared for Be.", "limits": "There is no silicon channel, gate metal or fixed charge, and the layer was put at the interface by hand. The potentials have no explicit long-range electrostatics. PET-MAD's energies favour large dipoles more than r²SCAN's do, so it probably exaggerates differences between layers. The slab's free faces can set its gap. The melt's height is fixed by an assumed volume for each oxide, which the added thickness mostly repeats.", "note": "This is one small glass. Its step scatters from glass to glass by 0.6 to 1.2 V, depending on the layer, so only the mean of many is a prediction. A state's shares are as the DFT code divides it among the atoms, and another division would give other shares.", "zero_of_the_shifts": "The blank only adds HfO₂ to HfO₂, which should shift nothing, yet its vacuum step lies 0.21 ± 0.05 V from that of the stack with no layer, for an unknown cause. So the zero of these shifts is unsure by about that much, and those from the blank were mostly more negative than the measured ones.", "threshold_shift_of_all_cells_V": {"mean": 0.135, "standard_error": 0.071, "cells": 126, "mean_from_the_stack_with_no_layer": 0.341}, "r2SCAN": {"vacuum_step_hafnia_less_silica_eV": -1.978, "slab_gap_eV": 4.172, "highest_filled_state_shares": {"Si": 0.0, "O": 0.94, "Hf": 0.06, "Al": 0.0, "Be": 0.0}, "lowest_empty_state_shares": {"Si": 0.0, "O": 0.4, "Hf": 0.59, "Al": 0.0, "Be": 0.0}, "threshold_shift_V": 0.631, "largest_force_left_eV_per_angstrom": 0.12, "dopants": {"Al": {"effective_coordination_number": 4.12, "oxygen_bond_angstrom": 1.781, "share_of_its_oxygens_on_Si": 0.56, "share_of_its_oxygens_on_Hf": 0.56}, "Be": {"effective_coordination_number": 3.72, "oxygen_bond_angstrom": 1.639, "share_of_its_oxygens_on_Si": 0.5, "share_of_its_oxygens_on_Hf": 0.88}}, "Si_O_Si_bridges": 41, "oxygens_on_one_Si": 14, "O_O_bonds": 0}, "structure_from_the_learned_potentials": {"cell_angstrom": [10.5, 10.5, 27.0], "elements": "Si O Si O O Si Si O Si O O O O Si O Si O O O O Si O Si O O Si Si Si O O O O Si O O Si O O O Si O O O Si O Si O O O O O O O Si Si O O O O O O O Si Si Si O Si O O Si O O Hf Hf Hf Hf Hf O O O Hf Hf O Hf Hf O O O O O O Hf O O O O O O Hf Hf O Hf O O O O O O Hf O O O Hf O Hf O Hf Hf O O O O O Hf O Hf O O O O O Hf Hf O Hf Hf O O O O O O O O O O Al O O Al Be Be O", "tags": "111100101001000000000101111000010101001010100010101100110001111111110011222122222111221121121212111112121112121222121121221212121221122121112122111111111", "positions_angstrom": [[7.406, 4.88, 8.975], [5.416, 3.622, 12.408], [0.996, 3.369, 12.163], [2.24, 9.848, 13.748], [0.617, 8.298, 5.661], [5.634, 7.336, 8.342], [6.052, 4.943, 11.669], [6.863, 6.361, 8.792], [9.285, 8.552, 13.388], [8.092, 10.269, 7.738], [0.619, 5.64, 5.797], [5.133, 8.047, 9.722], [3.835, 1.949, 5.171], [0.667, 4.243, 6.627], [4.625, 6.351, 7.516], [8.202, 0.136, 6.143], [4.425, 3.103, 7.413], [7.179, 9.641, 5.331], [0.771, 4.534, 8.226], [8.822, 2.155, 8.372], [4.677, 1.736, 8.251], [6.549, 4.321, 10.232], [8.435, 2.931, 7.005], [1.307, 8.785, 9.975], [7.198, 5.658, 12.546], [4.27, 7.479, 10.991], [2.864, 1.584, 10.628], [1.352, 7.004, 6.257], [7.817, 1.752, 6.02], [5.42, 7.312, 5.17], [9.778, 3.491, 6.305], [9.97, 0.026, 10.159], [3.579, 0.453, 5.814], [10.115, 6.924, 16.017], [2.006, 3.444, 6.194], [3.591, 10.053, 12.865], [9.753, 10.49, 5.663], [1.272, 7.04, 7.891], [4.29, 0.632, 14.026], [5.799, 8.831, 5.736], [3.445, 0.394, 11.528], [2.869, 7.014, 5.709], [2.412, 2.774, 11.611], [7.788, 0.97, 8.786], [6.238, 1.427, 8.575], [0.658, 9.84, 6.159], [8.94, 4.952, 9.373], [2.009, 0.063, 5.604], [0.497, 6.234, 10.203], [0.725, 9.852, 7.768], [7.521, 0.177, 10.17], [8.751, 8.888, 11.899], [3.978, 0.544, 7.392], [3.627, 3.347, 6.017], [3.272, 4.844, 16.057], [1.75, 0.95, 9.636], [5.976, 8.555, 7.329], [4.214, 4.76, 5.418], [7.401, 4.099, 7.528], [4.115, 8.589, 12.241], [9.049, 4.912, 14.587], [4.038, 2.076, 9.678], [10.496, 4.801, 9.645], [1.529, 7.256, 9.507], [8.719, 10.374, 11.181], [4.915, 6.106, 11.535], [0.807, 10.177, 9.35], [0.179, 3.669, 10.777], [4.566, 9.791, 5.253], [4.319, 6.324, 5.913], [0.348, 2.279, 13.143], [2.934, 6.949, 10.232], [7.008, 4.184, 20.299], [9.596, 2.43, 21.397], [4.345, 9.433, 21.39], [5.234, 2.476, 17.773], [9.598, 9.43, 21.395], [8.449, 0.684, 21.823], [5.599, 5.931, 19.814], [2.878, 5.932, 20.01], [1.762, 4.183, 20.301], [5.601, 6.045, 17.606], [8.495, 1.894, 14.916], [0.474, 2.5, 17.615], [9.595, 5.929, 21.396], [5.64, 4.186, 21.773], [9.161, 9.734, 16.772], [1.475, 4.181, 18.241], [0.389, 7.685, 21.763], [9.668, 4.396, 17.159], [3.721, 3.853, 14.85], [1.762, 7.684, 20.293], [1.606, 1.951, 16.062], [8.448, 4.183, 21.825], [4.434, 7.641, 18.185], [0.388, 4.179, 21.771], [1.676, 5.275, 15.882], [1.196, 0.593, 18.203], [7.783, 0.651, 16.449], [2.756, 0.324, 15.7], [6.618, 0.726, 18.177], [7.011, 7.678, 20.295], [4.105, 4.164, 17.36], [2.875, 2.435, 20.013], [6.732, 4.134, 17.939], [0.249, 7.765, 13.56], [8.222, 7.696, 14.292], [0.35, 2.425, 19.815], [8.083, 3.675, 16.137], [8.13, 5.929, 20.003], [6.886, 7.633, 18.159], [5.596, 2.441, 19.814], [7.012, 0.683, 20.295], [2.875, 9.434, 20.002], [0.394, 9.235, 17.696], [5.638, 0.685, 21.762], [5.253, 2.87, 14.158], [5.233, 9.475, 17.667], [8.449, 7.676, 21.823], [4.12, 0.885, 17.286], [8.124, 2.435, 20.008], [3.198, 7.687, 21.82], [9.893, 9.988, 13.998], [4.346, 2.435, 21.4], [1.762, 7.614, 17.956], [1.759, 0.683, 20.296], [8.98, 2.026, 17.342], [3.198, 0.682, 21.821], [6.609, 4.218, 14.737], [0.347, 9.434, 19.809], [5.639, 7.684, 21.766], [8.259, 7.841, 16.617], [0.302, 5.837, 14.387], [3.198, 4.186, 21.83], [4.347, 5.934, 21.399], [0.356, 5.949, 17.681], [5.598, 9.429, 19.807], [6.663, 9.402, 16.235], [9.59, 7.615, 18.207], [6.242, 2.162, 16.046], [0.354, 5.928, 19.816], [3.964, 6.325, 16.215], [0.389, 0.678, 21.769], [8.121, 9.43, 20.013], [3.642, 9.099, 16.436], [8.562, 1.01, 12.272], [7.493, 5.824, 14.245], [1.154, 4.764, 12.976], [7.054, 6.222, 16.06], [9.544, 1.286, 13.631], [3.273, 7.692, 17.121], [0.884, 9.255, 14.32], [1.174, 9.538, 15.866]]}, "structure_after_r2SCAN": {"cell_angstrom": [10.5, 10.5, 27.0], "elements": "Si O Si O O Si Si O Si O O O O Si O Si O O O O Si O Si O O Si Si Si O O O O Si O O Si O O O Si O O O Si O Si O O O O O O O Si Si O O O O O O O Si Si Si O Si O O Si O O Hf Hf Hf Hf Hf O O O Hf Hf O Hf Hf O O O O O O Hf O O O O O O Hf Hf O Hf O O O O O O Hf O O O Hf O Hf O Hf Hf O O O O O Hf O Hf O O O O O Hf Hf O Hf Hf O O O O O O O O O O Al O O Al Be Be O", "tags": "111100101001000000000101111000010101001010100010101100110001111111110011222122222111221121121212111112121112121222121121221212121221122121112122111111111", "positions_angstrom": [[7.409, 4.87, 8.962], [5.476, 3.337, 12.305], [1.095, 3.122, 12.049], [2.371, 9.647, 13.603], [0.617, 8.298, 5.661], [5.634, 7.336, 8.342], [6.042, 4.702, 11.595], [6.863, 6.361, 8.792], [9.466, 8.211, 13.222], [8.092, 10.269, 7.738], [0.619, 5.64, 5.797], [5.12, 7.963, 9.742], [3.835, 1.949, 5.171], [0.667, 4.243, 6.627], [4.625, 6.351, 7.516], [8.202, 0.136, 6.143], [4.425, 3.103, 7.413], [7.179, 9.641, 5.331], [0.771, 4.534, 8.226], [8.822, 2.155, 8.372], [4.677, 1.736, 8.251], [6.518, 4.19, 10.123], [8.435, 2.931, 7.005], [1.302, 8.678, 9.99], [7.215, 5.381, 12.459], [4.292, 7.259, 10.955], [2.988, 1.364, 10.626], [1.352, 7.004, 6.257], [7.817, 1.752, 6.02], [5.42, 7.312, 5.17], [9.778, 3.491, 6.305], [9.995, -0.054, 10.183], [3.579, 0.453, 5.814], [10.454, 6.556, 15.924], [2.006, 3.444, 6.194], [3.759, 9.803, 12.769], [9.753, 10.49, 5.663], [1.272, 7.04, 7.891], [4.522, 0.263, 13.946], [5.799, 8.831, 5.736], [3.69, 0.162, 11.43], [2.869, 7.014, 5.709], [2.525, 2.489, 11.656], [7.788, 0.97, 8.786], [6.238, 1.427, 8.575], [0.658, 9.84, 6.159], [8.93, 4.879, 9.443], [2.009, 0.063, 5.604], [0.486, 6.155, 10.22], [0.725, 9.852, 7.768], [7.545, 0.112, 10.145], [8.847, 8.622, 11.774], [3.978, 0.544, 7.392], [3.627, 3.347, 6.017], [3.521, 4.344, 15.935], [1.828, 0.778, 9.68], [5.976, 8.555, 7.329], [4.214, 4.76, 5.418], [7.401, 4.099, 7.528], [4.213, 8.314, 12.232], [9.301, 4.553, 14.428], [4.06, 2.037, 9.681], [10.5, 4.723, 9.647], [1.527, 7.159, 9.506], [8.715, 10.156, 11.138], [4.907, 5.862, 11.47], [0.824, 10.073, 9.361], [0.3, 3.524, 10.681], [4.566, 9.791, 5.253], [4.319, 6.324, 5.913], [0.357, 2.02, 12.934], [2.938, 6.801, 10.195], [7.354, 3.61, 20.132], [9.942, 1.857, 21.23], [4.692, 8.86, 21.223], [5.53, 1.954, 17.615], [9.944, 8.857, 21.228], [8.795, 0.111, 21.656], [5.945, 5.358, 19.647], [3.224, 5.359, 19.842], [2.108, 3.61, 20.134], [5.882, 5.519, 17.454], [8.819, 1.499, 14.884], [0.736, 1.96, 17.466], [9.941, 5.356, 21.229], [5.986, 3.613, 21.606], [9.437, 9.22, 16.696], [1.782, 3.623, 18.07], [0.735, 7.112, 21.596], [9.989, 3.876, 16.948], [3.974, 3.332, 14.754], [2.108, 7.11, 20.126], [1.821, 1.469, 15.883], [8.794, 3.61, 21.658], [4.745, 7.119, 18.037], [0.735, 3.606, 21.604], [1.938, 4.826, 15.743], [1.556, 0.018, 18.001], [8.089, 0.16, 16.328], [2.977, -0.152, 15.626], [6.91, 0.192, 18.019], [7.357, 7.105, 20.128], [4.394, 3.658, 17.231], [3.221, 1.862, 19.846], [7.038, 3.606, 17.774], [0.452, 7.45, 13.37], [8.491, 7.288, 14.163], [0.697, 1.852, 19.648], [8.343, 3.211, 15.987], [8.476, 5.356, 19.836], [7.203, 7.062, 18.02], [5.942, 1.868, 19.647], [7.358, 0.11, 20.128], [3.221, 8.861, 19.835], [0.693, 8.649, 17.523], [5.984, 0.112, 21.595], [5.495, 2.41, 13.984], [5.507, 8.968, 17.507], [8.795, 7.103, 21.656], [4.402, 0.374, 17.173], [8.47, 1.862, 19.841], [3.545, 7.114, 21.653], [10.079, 9.642, 13.866], [4.692, 1.862, 21.232], [2.089, 7.05, 17.809], [2.106, 0.11, 20.128], [9.251, 1.499, 17.281], [3.544, 0.108, 21.654], [6.904, 3.71, 14.55], [0.694, 8.861, 19.642], [5.985, 7.11, 21.599], [8.534, 7.35, 16.496], [0.521, 5.53, 14.261], [3.544, 3.613, 21.663], [4.693, 5.36, 21.232], [0.662, 5.407, 17.535], [5.944, 8.856, 19.64], [6.953, 8.888, 16.11], [9.877, 7.049, 18.108], [6.51, 1.649, 15.886], [0.7, 5.355, 19.649], [4.253, 5.806, 16.073], [0.735, 0.105, 21.602], [8.468, 8.857, 19.846], [3.898, 8.588, 16.306], [8.485, 0.642, 12.362], [7.713, 5.377, 14.105], [1.364, 4.482, 12.869], [7.317, 5.725, 15.903], [9.707, 0.925, 13.51], [3.578, 7.161, 16.975], [1.071, 8.918, 14.151], [1.421, 9.025, 15.692]]}, "run_times": ["melt and quench of 2 cells with the learned potential PET-MAD, 64 runs (153 atoms): 2,022 to 5,559 s each on 4 vCPUs (AMD EPYC, Intel Xeon).", "r²SCAN relaxation, 128 runs (153 atoms): 87 to 717 s each on 16 vCPUs (AMD EPYC, Intel Xeon).", "HSE06 single point, 4 runs (153 atoms): 352 to 826 s each on 16 vCPUs (AMD EPYC, Intel Xeon)."]}